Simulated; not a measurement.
{"formula": "NaLiGeF6", "space_group": "P312", "property": "effective masses", "method": {"name": "r²SCAN without spin–orbit coupling or phonons, as the bare bands' conductivity masses, averaged over each edge's carriers at 300 K", "program": "The DFT code and BoltzTraP2 26.3.1", "known_error": "We have no test on bands as narrow as its holes', whose masses depend strongly on the functional, and whose real carriers often hop as small polarons, while in our tests the electrons' masses of 12 semiconductors were 8% off HSE06's."}, "notes": ["A carrier's mass is the harmonic mean over directions.", "The distance to the next band is the least at one k-point, among the states within 0.1 eV of the edge.", "The remaining notes are on the crystal's structure and ground state.", "The gap of a halide in r²SCAN is typically 25 to 35% too narrow, by our tests."], "structure": {"cell": {"a": 5.03, "c": 4.853}, "sites": [["Na", "1a", 0, 0, 0], ["Li", "1d", "1/3", "2/3", 0.5], ["Ge", "1f", "2/3", "1/3", 0.5], ["F", "6l", 0.3788, 0.0302, 0.2898]], "relaxed_in": "r²SCAN", "starting_structure": "a calculated one from the Alexandria database"}, "values": {"electron_mass_mₑ": 0.71, "electron_masses_by_direction_mₑ": {"in the ab plane": 0.71, "along c": 0.72}, "electron_density_of_states_mass_mₑ": 0.7, "effective_density_of_conduction_states_at_300_K_per_cm3": 1.5e+19, "conduction_bottom_at": "Γ", "distance_to_the_next_conduction_band_eV": 4.51, "hole_mass_mₑ": 32, "hole_masses_by_direction_mₑ": {"in the ab plane": 39, "along c": 23}, "hole_density_of_states_mass_mₑ": 36, "effective_density_of_valence_states_at_300_K_per_cm3": 5.4e+21, "valence_top_at": "M", "distance_to_the_next_valence_band_eV": 0.0}, "ground_state": {"method": "r²SCAN", "program": "dft", "energy_above_hull_meV_per_atom": 0, "magnetic_order": "none"}, "run_times": {"this_property": ["r²SCAN single point with band energies, 4 runs (9 atoms, 96 k-points): from 6 s (bands at 1 k-point) to 10 s (bands at 70 k-points) on 4 vCPUs (AMD EPYC), summing to 32 s.", "r²SCAN single point with band energies, 2 runs (9 atoms, 96 k-points, bands at 320 k-points): 9 to 14 s each on 16 vCPUs (Intel Xeon).", "BoltzTraP2, band interpolation and Boltzmann transport (9 atoms, 7 bands, 152 irreducible k-points): 8 s on 4 vCPUs (AMD EPYC).", "Together these used 8.8 vCPU-minutes."]}}